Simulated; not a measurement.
{"formula": "LaCuOTe", "space_group": "P4/nmm", "property": "orbital make-up of the electronic states", "method": {"name": "r²SCAN, with Löwdin's projections of the states", "program": "our DFT code", "known_error": "In our tests on 61 crystals, our DFT code and VASP agreed within 0.05 eV on a centre and 1 point on a share nine times in ten, but another choice of orbitals often changes a share by 10 to 60% of itself, and typically moves a centre by 0.1 eV, or by 0.3 for an early metal's d and 0.7 for a metal's p."}, "notes": ["Our DFT code projects the states on free atoms' orbitals, made orthogonal by Löwdin's method, and our own script averages over energy, so counts and shares are approximate.", "A shell's centre is the mean energy of the middle 80% of its filled states, over all its element's atoms, and its marks are the means around their 10% and 90% points. Its count includes its share of the bonds, so a formally empty shell has one too.", "What a shell has below the lowest energy that is counted, as in the 2s bands of N, O and F, is left out, so its count can be short.", "Energies are from the valence-band top, and states are counted down to −12 eV, or −17 for Te 5s. A shell may have gaps between its marks, so its centre is a mean and needn't be a level. Weight in a distant band can pull a mark far out, and the centre too.", "The shares of the highest filled and the lowest empty state are means over any states that are degenerate with them. Those within 0.3 eV can differ, since a flatter band nearby can outweigh that state.", "The rest of the states lies in shells that aren't named, such as most elements' outer s, or in no orbital, as between the atoms. Most metals' empty p shells aren't projected on, so their neighbours' counts and shares take in part of that weight.", "The d shell of La is wide enough to take in part of the neighbours' states, so its weight in the filled states can be too high.", "The f shell of La is empty in the free atom, so its count is mixed in from other states, and its weight in the filled states depends much on the projection.", "r²SCAN puts the empty f levels of La too low, so their share of the lowest empty states can be too high.", "These states are calculated without spin–orbit coupling, which would split Te 5p.", "The remaining notes are on the crystal's structure and ground state.", "r²SCAN puts Cu's and Ag's filled d levels too high, so such a compound's gap is typically 0.6 to 1.1 eV too narrow, and can close.", "With spin–orbit coupling a gap in r²SCAN is usually too narrow, so it needn't be nearer the real one than the gap without."], "values": {"filled_shells": {"La 5d": {"electrons_per_atom": 1.4, "centre_eV": -4.33, "lower_mark_eV": -6.4, "upper_mark_eV": -2.0}, "La 4f": {"electrons_per_atom": 0.2, "centre_eV": -3.32, "lower_mark_eV": -4.7, "upper_mark_eV": -0.9}, "Cu 3d": {"electrons_per_atom": 9.9, "centre_eV": -2.46, "lower_mark_eV": -3.8, "upper_mark_eV": -1.2}, "O 2p": {"electrons_per_atom": 4.7, "centre_eV": -4.08, "lower_mark_eV": -4.9, "upper_mark_eV": -3.2}, "Te 5s": {"electrons_per_atom": 1.7, "centre_eV": -11.8, "lower_mark_eV": -12.3, "upper_mark_eV": -9.2}, "Te 5p": {"electrons_per_atom": 4.8, "centre_eV": -3.36, "lower_mark_eV": -5.4, "upper_mark_eV": -0.8}}, "shares_within_0.3_eV_of_the_valence_band_top_percent": {"Te 5p": 56, "Cu 3d": 32, "La 5d": 5, "O 2p": 2, "La 4f": 2, "the rest": 2}, "shares_within_0.3_eV_of_the_conduction_band_bottom_percent": {"La 5d": 34, "La 4f": 34, "Cu 3d": 3, "Te 5p": 2, "the rest": 28}, "shares_of_the_highest_filled_state_percent": {"Te 5p": 59, "Cu 3d": 30, "La 5d": 4, "O 2p": 4, "La 4f": 1, "the rest": 1}, "shares_of_the_lowest_empty_state_percent": {"La 5d": 33, "La 4f": 27, "Cu 3d": 4, "the rest": 37}}, "structure": {"origin_choice": 2, "cell": {"a": 4.178, "c": 9.378}, "sites": [["La", "2c", 0.25, 0.25, 0.3737], ["Cu", "2a", 0.75, 0.25, 0], ["O", "2b", 0.75, 0.25, 0.5], ["Te", "2c", 0.25, 0.25, 0.8266]], "relaxed_in": "r²SCAN", "starting_structure": "a calculated one from the Materials Project"}, "ground_state": {"method": "r²SCAN", "program": "our DFT code", "energy_above_hull_meV_per_atom": 9, "magnetic_order": "none"}, "run_times": {"this_property": ["Our DFT code, r²SCAN single point with density of states (8 atoms, 108 k-points, 1,014-point k-mesh for the density of states): 6 s on 16 vCPUs (AMD EPYC)."]}}